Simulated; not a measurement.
{"formula": "Ba3Cr2O8", "space_group": "R-3m", "property": "relaxed structure and ground state", "method": {"name": "BLYP", "program": "dft", "in_general": "The crystal is relaxed with density functional theory in a plane-wave PAW code, using BLYP, a GGA functional, with spin. DFT starts from a learned potential's guess (PET-MAD or PET-OMat) where that lies near the starting structure, and from the starting structure too where the guess goes far. A few collinear magnetic orders are tried wherever a moment survives, and the relaxation keeps the starting symmetry unless such an order lowers it. All this is at 0 K, for perfectly ordered crystals, without zero-point energy, spin–orbit coupling, a Hubbard U or long-range dispersion forces.", "caveats": ["The ground state's runs didn't search the filling of the open d or f shell, so a state of lower energy, perhaps with a gap, may have been missed."]}, "caution": "Some of these results are doubtful; see the notes after them.", "structure": {"cell": {"a": 5.903, "c": 21.688}, "sites": [["Ba", "3a", 0, 0, 0], ["Ba", "6c", 0, 0, 0.2068], ["Cr", "6c", 0, 0, 0.4068], ["O", "6c", 0, 0, 0.3284], ["O", "18h", 0.1591, 0.8409, 0.5663]], "relaxed_in": "BLYP", "starting_structure": "a measured one from the Crystallography Open Database", "before_relaxation": {"space_group": "R-3m", "cell": {"a": 5.745, "c": 21.388}, "sites": [["Ba", "3a", 0, 0, 0], ["Ba", "6c", 0, 0, 0.2059], ["Cr", "6c", 0, 0, 0.407], ["O", "6c", 0, 0, 0.3287], ["O", "18h", 0.1617, 0.8383, 0.5654]]}}, "values": {"volume_Å3_per_atom": 16.78, "density_g_per_cm3": 4.9, "formation_energy_eV_per_atom": -2.667, "band_gap_eV": 0.0, "magnetic_order": "ferromagnetic", "net_spin_moment_μB_per_formula_unit": 2.0, "largest_atomic_spin_moment_μB": 0.73}, "measured": ["Measured at an unlisted temperature: a = 5.745 Å and c = 21.388 Å (Aczel et al., Acta Crystallographica E, 2007; COD 2216715). The relaxed volume is 7.1% larger. In the measured cell, the relaxed fractional coordinates put every atom within 0.04 Å of its measured place."], "notes_on_the_results": {"notes": ["Relaxed Ba₃Cr₂O₈: space group R-3m, 13 atoms in the primitive cell, 16.78 Å³ per atom, 4.90 g/cm³", "Neighbours: Ba1 has 12 O (6 at 2.81 and 6 at 3.41 Å). Ba2 has 10 O (1 at 2.64, 3 at 2.92 and 6 at 3.01 Å). Cr has 4 O (1 at 1.70 and 3 at 1.73 Å) [CrO₄ tetrahedron]. O1 has 1 Cr at 1.70 Å and 4 Ba (1 at 2.64 and 3 at 3.41 Å). O2 has 1 Cr at 1.73 Å and 4 Ba (1 at 2.81, 1 at 2.92 and 2 at 3.01 Å). The shortest Ba–Cr distance is 3.60 Å and Ba–Ba 3.83 Å.", "Formation energy: −2.667 eV per atom, from bcc Ba (space group Im-3m), antiferromagnetic bcc Cr (space group Im-3m) and O₂ molecules.", "Magnetism: ferromagnetic, with a net moment of 2.00 μB per formula unit (μ₀M = 0.107 T). The moments within atomic spheres, whose radii are about 0.4 of each atom's shortest bond and so grow with it, are Cr 0.73 μB.", "This is the lowest state found from 18 collinear starts. On the structure relaxed from parallel spins, rougher runs with fewer k-points give the states these energies in meV per Cr, by the share of Cr–Cr pairs that are opposed: parallel, 0; none at 4.04 Å and all at 4.67 Å, +8.0; all at 4.04 Å and none at 4.67 Å, +9.1; none at 4.04 Å and 2/3 at 4.67 Å, +12.9. With the full k-points, and relaxed only where that promised a gain, the best other state lies 7.8 meV per Cr higher. The list leaves out further states, from +12.9 up.", "The Cr ions lie on a symmetry axis with their d level partly filled. Uniform strains that split it led to no clearly lower state, but no run started from a Jahn–Teller distortion that alternates from ion to ion. So BLYP could have missed a gap that needs such a distortion, or an order of the orbitals or charges.", "Band gap (BLYP): none, so it is a metal. The density of states at the Fermi level, averaged over about 0.1 eV, is 0.97 per eV per atom. Its spin polarisation is 100%, in favour of the majority spin. It is a half-metal: the minority spin has a gap of 3.42 eV, with the Fermi level 2.67 eV above the gap's lower edge."]}, "run_times": {"this_calculation": ["BLYP single point, 18 runs: from 2 s (13 atoms, 108 k-points, light settings) to 19 s (13 atoms, 108 k-points, spin-polarised, light settings) on 4 vCPUs (AMD EPYC), summing to 2.9 min.", "BLYP single point, 8 runs (spin-polarised): from 6 s (26 atoms, 64 k-points, light settings) to 84 s (26 atoms, 392 k-points) on 16 vCPUs, summing to 2.5 min.", "BLYP relaxation, 3 runs (13 atoms, spin-polarised): from 25 s (420 k-points, 2 steps) to 73 s (200 k-points, 13 steps) on 16 vCPUs, summing to 2.2 min.", "BLYP single point with band energies, 3 runs (13 atoms, 784 k-points, spin-polarised): from 12 s (bands at 42 k-points) to 38 s (bands at 151 k-points) on 16 vCPUs, summing to 64 s.", "Together these used 1.7 vCPU-hours."]}}